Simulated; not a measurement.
{"formula": "BaGa2O4", "space_group": "Ama2", "property": "large polarons", "method": {"name": "r²SCAN, by Fröhlich's model and Feynman's solution of it, from the band masses, the Born charges and the vibrations at Γ", "program": "dft", "known_error": "In our tests on six simple semiconductors and halides, the electrons' coupling lay within 20% of the value that follows from measurements in five (listed by Devreese, arXiv:cond-mat/0004497) and was half of it in CuCl (whose measured phonon we took from memory), and holes, edges of d or f bands and compounds of Pb, Bi or Po weren't tested."}, "notes": ["Masses are in electron masses, at the polar phonons' energy from each band edge, and α is the Fröhlich coupling. The model leaves out short-range forces, which can trap a carrier whatever its α.", "Here k is in the reciprocal vectors of the cell that is given.", "The remaining notes are on the crystal's structure and ground state.", "The gap in r²SCAN is typically 20 to 30% too narrow, by our tests."], "structure": {"cell": {"a": 8.887, "b": 9.323, "c": 5.334}, "sites": [["Ba", "4b", 0.25, 0.0035, 0], ["Ga", "8c", 0.053, 0.3276, 0.0229], ["O", "4a", 0, 0, 0.6642], ["O", "4b", 0.25, 0.3007, 0.1188], ["O", "8c", 0.0398, 0.3248, 0.6795]], "relaxed_in": "r²SCAN", "starting_structure": "a calculated one from the Open Quantum Materials Database"}, "values": {"electron_frohlich_coupling": 3.02, "electron_polaron_binding_meV": 118, "electron_polaron_mass_m_e": 0.74, "hole_frohlich_coupling": 7.34, "hole_polaron_binding_meV": null, "hole_polaron_mass_m_e": null, "mean_longitudinal_polar_phonon_meV": 37}, "ground_state": {"method": "r²SCAN", "program": "dft", "energy_above_hull_meV_per_atom": 11, "magnetic_order": "none"}, "notes_on_the_results": {"notes": ["ε∞ is 3.22 and ε₀ is 13.2, and 1/ε∞ − 1/ε₀, as a mean over directions, is 0.228. The longitudinal polar modes that screen most lie between 6 and 96 meV. One mean stands for them only roughly.", "Electrons, at Γ: the conductivity mass is 0.39, and α uses ⟨√m⟩² = 0.39. Summed over the polar modes, α is 3.02, and with a mean phonon of 37 meV the length √(ħ/2mω) is 16.2 Å. The polaron is bound by 118 meV, and its mass is 0.74.", "Holes, at Γ: the conductivity mass is 2.4, and α uses ⟨√m⟩² = 2.4, over 2 bands. Summed over the polar modes, α is 7.34, and with a mean phonon of 38 meV the length √(ħ/2mω) is 6.5 Å. The polaron is bound by 326 meV, and its mass is 54. With the band's anisotropy, the coupling adds to the polaron's mass, to first order, as α = 8.15 would in a round band. The bands' mixing, which is left out, would make the polaron heavier. By direction and band, the masses run from about 0.68 to 5.5 or more, so one mass stands for them only roughly. The polaron's binding and mass count as no value, since so strongly coupled a carrier may well trap itself and hop, which a large polaron's model doesn't describe. Another valley at a point near k = (0.5, 0.56, 0.41), 0.08 eV further from the gap, is left out.", "Each band within 0.12 eV of an edge is calculated out to 0.4 Å⁻¹ from it, and interpolated smoothly between the calculated directions. The conductivity mass is from the carriers' mean squared speed in those bands, by Boltzmann's weights. Their kT is set to two fifths of the phonons' energy, so that a parabolic band's current would be carried at that energy.", "For the coupling and the range of masses, a band is taken as a parabola in each direction, which understates α and the polaron's mass where it flattens further out. Where it doesn't reach the phonons' energy, the parabola is fitted where it comes nearest to that, and is rough. In the coupling, a split-off band counts by its Boltzmann factor at 300 K, or is left out if it's over 0.04 eV away and flat in some direction. A polaron's mass is the conductivity mass times the factor that Feynman's whole solution gives for the ellipsoid that best fits its band.", "The remaining notes are on the crystal's structure and ground state.", "The crystal lies 11 meV per atom above another structure of this formula, one built by analogy with a form of BaFe₂O₄, in space group Cmc2_1."]}, "run_times": {"this_property": ["r²SCAN DFPT Γ-point phonons, permittivity and Born charges with their ground state (14 atoms, 48 k-points, further k-points of its own for the field's response): 37 s on 16 vCPUs (AMD EPYC).", "r²SCAN single point with band energies, 5 runs (14 atoms, 48 k-points): from 8 s (bands at 13 k-points) to 32 s (bands at 10 k-points) on 4 vCPUs, summing to 70 s.", "Together these used 15 vCPU-minutes."]}}